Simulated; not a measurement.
{"property": "capture of carriers at a defect's level", "host": "β-Ga₂O₃", "formula": "Ga2O3", "space_group": "C2/m", "defect": "Be on a site of Ga", "symbol": "Be_Ga", "level": "(+1/0)", "lies_on": "site 1 of Ga's 2 kinds (4 O at a mean 1.84 Å in the crystal)", "series": ["Capture at the levels of Be_Ga in β-Ga₂O₃", "Capture at the (+1/0) level of Be_Ga in β-Ga₂O₃, alone and with a neighbouring defect", "Capture at the (+1/0) level of defects on a site of Ga in β-Ga₂O₃", "Capture at the (+1/0) level of Be on a cation's site, in several hosts"], "method": "Every value is calculated by DFT, and not measured, in our plane-wave PAW DFT code. Each is under its method's name: the screened hybrid HSE06; DD-r²SCAN, which is r²SCAN with a share of 1/ε∞ = 0.265 of unscreened exact exchange; the middle-range hybrid HISS; or plain r²SCAN, whose gap is too narrow. The cell has 170 sites, on r²SCAN's lattice, with one mean-value k-point and smooth cutoffs centred on 510 eV (HSE06 and HISS) and 540 eV (DD-r²SCAN and r²SCAN). Each charge's start came from a search of many sites, shapes and spins in r²SCAN and HSE06, on an earlier build. HSE06 relaxed those starts. To find two states that a downhill path joins, one charge's structure is then given the other charge and relaxed. Each method relaxed both states at those spins, and followed each along the line through the minima, with closed shells kept unpolarised. Lower electronic states were searched for at both minima's structures, and not at the other points. The points take a looser SCF tolerance than the default, which moved a test's energy by under 0.2 meV. Where the carrier leaves its orbital on the defect, the difference of the two curves is extended as a straight line. Levels have Kumagai and Oba's correction (Phys. Rev. B 89, 195205), and count from that method's own band edges. The ions beyond the cell are added, as a second vibration that a point charge displaces, to the relaxation energies, Huang–Rhys factors, light, barriers and cross-sections. Cross-sections follow Alkauskas, Yan and Van de Walle (Phys. Rev. B 90, 075202), on each method's anharmonic curves. All take HSE06's electron–phonon coupling with the bands within 26 meV of the edge, uncorrected for the cell's charge, and a point charge's Sommerfeld factor at HSE06's harmonic mean mass. That analysis is by our own code. There is no spin–orbit coupling, dispersion term, vibrational entropy or narrowing of the gap by vibrations.", "lab_check": {"result": "This kind missed most of the marks that were set before it was compared with measurements. Only its levels passed. The figures are HSE06's, mostly for Si, Ge and GaN, and no gate oxide or silicon nitride was checked.", "levels": "Passed in HSE06 and DD-r²SCAN, and missed in the other two. 55 of 57 were found, and missed by 0.13 eV on average (10% of the gap), and by up to 0.67. DD-r²SCAN's missed by 0.13, HISS's by 0.18 and r²SCAN's by 0.28. Differences within a host missed by 0.14 eV, which is 90% of their mean size, though those over 0.2 eV had the right sign in 93% of pairs. The only three in oxides (Ga₂O₃ and ZnO) were all about 0.4 eV too shallow (34 to 71% of their depth). HSE06's gaps of GaN and AlN are 8% too narrow, and the other hybrids' 5 to 16% too wide. Oxides' gaps may be further off.", "relaxation_energies": "Missed. 20 were too large by 0.17 eV on average (53% of the measured mean), as an offset and not a factor, and the other hybrids' were larger still. In GaN about 0.07 eV of that comes from how the measured ones are defined. Changes within a host were good to 28%, and those over 0.1 eV had the right sign in 96% of pairs. Ten phonon energies were 37% too low, largely as they leave out the ions beyond the cell.", "light": "Missed. All 16 energies were too low, by 0.45 eV on average (17%; DD-r²SCAN's missed by 12% and HISS's by 11%) and by up to 1.3 in ZnO, though changes over 0.2 eV within a host all had the right sign. Ten widths in GaN were within 11% on average, but their order was unreliable.", "cross_sections": "Missed badly. 30 of 44 got a value. The 16 that release under three times their relaxation energy were off by a median factor of 10, and by up to 10⁵. The other 14 were off by a median factor of about 6,000, and by up to 10¹⁰ or more, nearly all too low, as were all 7 at attractive centres.", "barriers": "Missed. The cross-sections' own had a value for only 11, which missed by 0.02 eV on average, or as much as their size. Of the 16 classical barriers on the curves, 8 were under 0.1 eV, and the rest were 0.12 to 2.3 eV. So a high barrier or a small cross-section here doesn't show that the real capture is slow."}, "known_error": "A random sample, of 69 levels of 25 defects, was repeated in HSE06 in a cell about twice as large, at one k-point. In gaps over 2 eV the levels moved by 0.3% of the gap on average, the relaxation energies by 1.5% of their mean and the barriers by 5% of theirs. In narrower gaps those were 1.3%, 7% and 27%, the last mostly in a few cases. Cross-sections typically moved under twofold, but at worst by over 10⁵ (in Ge). By the later, fuller set of those repeats, about one in nine distances between the minima, and one in seven Huang–Rhys factors, moved by 10% or more. Searching 26 crossings in all coordinates changed their barriers by about 20% of their mean, and lowered 5 by over 0.1 eV. In a small cell, VASP's HSE06 repeated 172 sums of the two relaxation energies to 0.3% of their mean in the wider gaps, and to 0.5% in the narrower. In one more it ended in another electronic state, and was 55% higher. A barrier that rests on an extended curve is rough. Searching 61 defects again, with three times the random moves, found a lower state at 7 of their 183 stable charges (4%).", "definitions": "Q is the mass-weighted distance along the straight line from the higher charge's minimum (x = 0) to the lower's (x = 1). A charge's relaxation energy is its energy at the other's structure above its own minimum. Its phonon energy is from the cell's curvature along Q about that minimum, and its Huang–Rhys factor counts the phonons in its relaxation. A barrier on the curves is the least classical energy at which the two states meet, with the carrier at its band's edge. Tunnelling or a crossing off the line can make a real activation energy far lower, and a repulsive centre's field adds to it. Marcus's is (released − λ)²/4λ, for the mean relaxation energy λ, where the two are within twofold. A capture is inverted if it releases more than the final charge's relaxation energy. Light's energies are vertical ones, between the level and that band's edge. They're given where they lie in the gap and both charges keep the carrier on the defect, and don't show that it glows. A width is at half height, for a Gaussian. It takes one vibration along the line for all those in the cell, and so is narrower than they would give wherever soft and stiff ones both take part. A cross-section is for direct capture by many phonons alone, into one final structure, and is the coefficient over √(3kT/m), with the density-of-states mass. It leaves out capture through excited or hydrogen-like states, other vibrations, Auger capture and light, so a real one can be far larger. The carrier is taken to be in its band, though many oxides trap holes by themselves. A host's atom between the sites, with an empty site beside it, has sometimes just swung aside by about 1 Å, with its bonds whole. A small v is a vacancy.", "notes_with_values_in_HSE06_unless_they_name_another_method": ["In this host HSE06 traps a hole with no defect, about 0.24 eV from its band's edge. So a defect binds one only by as much as its level is deeper than that.", "Some of these results are doubtful; see the notes after them."], "band_gap_eV": {"HSE06": 4.21, "DD-r²SCAN": 5.54, "HISS": 5.39, "r²SCAN": 3.02}, "level_above_valence_band_eV": {"HSE06": 0.56, "DD-r²SCAN": 1.31, "HISS": 1.12, "r²SCAN": -0.1}, "distance_between_the_minima_u½Å": {"HSE06": 2.53, "DD-r²SCAN": 2.8, "HISS": 2.88, "r²SCAN": 1.86}, "longest_move_of_an_atom_Å": {"HSE06": 0.25, "DD-r²SCAN": 0.23, "HISS": 0.24, "r²SCAN": 0.18}, "part_of_each_relaxation_energy_from_ions_beyond_the_cell_eV": 0.3, "states": [{"charge": 1, "net_spin_μB": 2, "structure_in_HSE06": "One Be lies on a 4-fold site of Ga, with 4 O at 1.59 to 1.79 Å.", "relaxation_is_a_rough_one_from_an_extended_curve_in": "HSE06 and r²SCAN", "relaxation_energy_eV": {"HSE06": 1.07, "DD-r²SCAN": 1.33, "HISS": 1.45, "r²SCAN": 0.57}, "phonon_energy_meV": {"HSE06": 35, "DD-r²SCAN": 35, "HISS": 35, "r²SCAN": 25}, "Huang_Rhys_factor": {"HSE06": 26.0, "DD-r²SCAN": 33.0, "HISS": 36.0, "r²SCAN": 15.0}}, {"charge": 0, "net_spin_μB": 1, "structure_in_HSE06": "One Be lies 0.32 Å from a 4-fold site of Ga, with 4 O at 1.60 to 1.99 Å.", "relaxation_energy_eV": {"HSE06": 1.3, "DD-r²SCAN": 1.52, "HISS": 1.62, "r²SCAN": 0.73}, "phonon_energy_meV": {"HSE06": 38, "DD-r²SCAN": 39, "HISS": 39, "r²SCAN": 35}, "Huang_Rhys_factor": {"HSE06": 30.0, "DD-r²SCAN": 35.0, "HISS": 37.0, "r²SCAN": 16.0}}], "electron_capture": {"reaction": "Be_Ga(+1) + e⁻ → Be_Ga(0)", "centre": "attractive", "energy_released_eV": {"HSE06": 3.64, "DD-r²SCAN": 4.23, "HISS": 4.27, "r²SCAN": 3.12}, "barrier_rests_on_an_extended_curve_in": "HSE06, DD-r²SCAN, HISS and r²SCAN", "Marcus's_barrier_eV": {"HSE06": 1.27, "DD-r²SCAN": 1.38, "HISS": 1.23, "r²SCAN": 2.35}, "emitted_light_eV": {"HSE06": 2.34, "DD-r²SCAN": 2.71, "HISS": 2.66, "r²SCAN": 2.39}, "its_width_at_0_K_eV": {"HSE06": 0.53, "DD-r²SCAN": 0.58, "HISS": 0.6, "r²SCAN": 0.46}, "doubts_on_the_cross_section": "An attractive centre often captures much faster through its hydrogen-like states.", "direct_multiphonon_cross_section_at_300_K_cm²": {"HSE06": "under 1e-24", "DD-r²SCAN": "under 1e-24", "HISS": "under 1e-24", "r²SCAN": "under 1e-24"}, "in_HSE06": {"coupling_eV_per_u½Å": 0.0061, "coupling_taken_at": "Be_Ga(+1)", "Sommerfeld_factor_at_300_K": 7.7}}, "hole_capture": {"reaction": "Be_Ga(0) + h⁺ → Be_Ga(+1)", "centre": "neutral", "energy_released_eV": {"HSE06": 0.56, "DD-r²SCAN": 1.31, "HISS": 1.12, "r²SCAN": -0.1}, "barrier_rests_on_an_extended_curve_in": "HSE06, DD-r²SCAN and r²SCAN", "barrier_on_the_curves_eV": {"HSE06": 0.08, "DD-r²SCAN": 0.0, "HISS": 0.03}, "Marcus's_barrier_eV": {"HSE06": 0.08, "DD-r²SCAN": 0.0, "HISS": 0.03, "r²SCAN": 0.21}, "absorbed_light_that_frees_the_carrier_eV": {"HSE06": 1.87, "DD-r²SCAN": 2.83, "HISS": 2.74, "r²SCAN": 0.63}, "direct_multiphonon_cross_section_at_300_K_cm²": {"HSE06": 1.4e-16, "DD-r²SCAN": 2e-15, "HISS": 9.7e-16, "r²SCAN": 3.1e-19}, "its_range_among_the_hybrids_in_decades": 1.2, "in_HSE06": {"coupling_eV_per_u½Å": 0.0083, "coupling_taken_at": "Be_Ga(+1)", "Sommerfeld_factor_at_300_K": 1.0, "coefficient_at_300_K_cm³_per_s": 8.3e-10, "cross_section_cm²": {"150 K": 1e-16, "450 K": 1.7e-16}, "its_activation_energy_near_300_K_eV": 0.02}}, "agreement_between_methods": {"the_level_lies": {"in the gap's lower half": "HSE06, DD-r²SCAN and HISS", "outside the gap": "r²SCAN"}, "the_lower_barrier_on_the_curves_is": {"the hole's": "HSE06, DD-r²SCAN, HISS and r²SCAN"}, "the_electron's_capture_is": {"inverted": "HSE06, DD-r²SCAN, HISS and r²SCAN"}, "the_hole's_capture_is": {"not inverted": "HSE06, DD-r²SCAN, HISS and r²SCAN"}, "range_of_λ_among_the_hybrids_as_percent_of_its_mean": 25}, "atoms_in_HSE06": {"orbital_that_takes_the_carrier": "By Löwdin's projections at x = 0.5 and one k-point, which can make like atoms differ, it has 57% on O3 (mostly p) and 18% on O5 (mostly p), and 3% on the half of the atoms that is furthest from the defect.", "bonds_and_near_distances_that_change_most_Å_from_+1_to_0": ["O3–O5 2.43 → 2.81", "O4–Be1 1.794 → 1.986", "O3–Ga2 2.131 → 1.941", "O3–Be1 1.731 → 1.599", "O4–Ga3 2.185 → 2.085", "Ga2–O6 1.957 → 2.055", "Ga1–O3 1.930 → 1.832"], "columns": "atom | place at x = 0, in Å from the defect's middle | move to x = 1, in Å | moments at x = 0 and 1, in μB | Bader charges likewise", "nearest_atoms": ["Be1 | 0.00 0.00 0.00 | 0.11 -0.09 0.06 | 0.02 0.01 | 1.76 1.76", "O1 | 0.94 1.28 0.06 | 0.02 -0.01 0.00 | 0.03 0.02 | -1.44 -1.44", "O2 | -1.25 -0.07 1.01 | 0.03 -0.02 0.02 | 0.01 0.00 | -1.47 -1.47", "O3 | 0.90 -1.47 0.18 | 0.06 0.02 -0.12 | 0.70 0.02 | -0.93 -1.44", "O4 | -0.32 -0.11 -1.76 | -0.02 0.02 -0.11 | 0.87 0.86 | -0.83 -0.80", "O5 | 0.49 -1.61 2.57 | -0.05 -0.01 0.24 | 0.20 0.00 | -1.23 -1.34", "Ga1 | -0.03 -3.10 -0.25 | 0.07 0.10 0.01 | 0.01 0.00 | 1.98 1.98", "Ga2 | 3.01 -1.60 0.41 | -0.15 0.02 -0.04 | 0.00 0.00 | 2.04 2.04", "Ga3 | -0.07 1.50 -3.22 | 0.00 -0.02 0.00 | 0.01 0.01 | 2.04 2.04", "O6 | 4.86 -1.61 1.06 | -0.06 0.00 0.00 | 0.00 0.00 | -1.35 -1.34"]}, "curves_in_HSE06": {"columns": "x | Q in u½Å | the cell's energy in eV above its own minimum, of Be_Ga(+1) | of Be_Ga(0). Brackets mark a point that the curve leaves out, as one charge's electrons are changing their state there or before it, and a dash one that wasn't obtained.", "points": ["-1.52 | -3.84 | 2.628 | –", "-1.15 | -2.90 | 1.422 | –", "-0.77 | -1.96 | 0.617 | (2.351)", "-0.40 | -1.00 | 0.155 | (1.652)", "0.00 | 0.00 | 0.000 | 1.006", "0.25 | 0.63 | 0.056 | 0.599", "0.50 | 1.26 | 0.216 | 0.274", "0.75 | 1.90 | 0.450 | 0.070", "1.00 | 2.53 | (0.649) | 0.000", "1.36 | 3.43 | (0.804) | 0.147", "1.72 | 4.34 | – | 0.609", "2.08 | 5.25 | – | 1.412", "2.45 | 6.18 | – | 2.615"]}, "host_crystal": {"primitive_cell_Å": ["0.0000 3.0398 0.0000", "-1.3888 0.0000 5.6410", "6.1283 -1.5199 0.0022"], "supercell_matrix": [[-2, -2, -1], [-4, 1, 0], [1, -1, -2]], "nearest_image_Å": 12.6, "means_over_directions_in_r²SCAN": {"optical_permittivity": 3.78, "static_permittivity": 11.0, "mean_longitudinal_optical_phonon_meV": 80}, "masses_of_one_band_and_valley_in_HSE06": {"electron": {"density_of_states": 0.27, "harmonic_mean": 0.27}, "hole": {"density_of_states": 3.7, "harmonic_mean": 3.6}}}, "notes_on_the_results": {"notes_with_values_in_HSE06_unless_they_name_another_method": ["The search for starts, in HSE06 or r²SCAN, met a state well under its own lowest Be_Ga(+1), at this charge or another, in which the host had rearranged further or another defect had formed. That state wasn't taken as a start.", "In DD-r²SCAN the carrier changes its orbital on the defect between the minima. The curves keep to one orbital, so barriers beyond that change are less sure.", "In r²SCAN the level lies outside the gap, so one of the two charges would give up its carrier to a band."]}, "run_times": ["HSE06 relaxation and search for lower electronic states in our DFT code, 3 runs (170 atoms): 30 to 38 s each on one H100.", "HSE06 in our DFT code: both charges' relaxations, the points of both curves, and the searches for lower electronic states (170 atoms): 262 s on one H100.", "HSE06 relaxation of the perfect supercell, and band edges in the primitive cell, in our DFT code (170 atoms): 19 s on one H200.", "HSE06 electron–phonon couplings with the band edges in our DFT code (170 atoms): 124 s on one H100.", "DD-r²SCAN in our DFT code: both charges' relaxations, the points of both curves, and the searches for lower electronic states (170 atoms): 364 s on one H100.", "DD-r²SCAN relaxation of the perfect supercell, and band edges in the primitive cell, in our DFT code (170 atoms): 17 s on one H200.", "HISS in our DFT code: both charges' relaxations, the points of both curves, and the searches for lower electronic states (170 atoms): 333 s on one H100.", "HISS relaxation of the perfect supercell, and band edges in the primitive cell, in our DFT code (170 atoms): 51 s on one H200.", "r²SCAN in our DFT code: both charges' relaxations, the points of both curves, and the searches for lower electronic states (170 atoms): 1,307 s on 32 vCPUs (AMD EPYC 9755).", "r²SCAN relaxation of the perfect supercell, and band edges in the primitive cell, in our DFT code (170 atoms): 20 s on 32 vCPUs (AMD EPYC)."]}